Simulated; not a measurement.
{"formula": "Ni4ZnN", "space_group": "C2/c", "property": "optical response and colour of a metal", "method": {"name": "r²SCAN", "program": "dft", "known_error": "In our tests on 21 metals, its reflectance near 633 nm missed the measured one by 4 percentage points in the median, but by 19 to 28 in copper, TiN and AuAl₂, and in an earlier test by 38 in VN."}, "notes": ["The spectrum is that of independent particles, without local fields or spin–orbit coupling. The free electrons' damping isn't calculated, but taken as 0.1 eV. The transitions between bands are smeared by 0.1 eV, and their lifetimes, which would smooth peaks and dips, are left out.", "A reflectance is a flat surface's at normal incidence, and the colour is that of its mirror reflection in daylight. They and ε are means over polarisations. The film is free-standing and has that mean ε, and the sunlight is AM1.5G. The sphere is far smaller than the wavelength, and a value for a range is a mean over photon energy.", "The lowest plasmon is taken as the first energy at which ε₁ rises through zero with an ε₂ under 2, or under 5 if that zero is sharp."], "values": {"unscreened_plasma_energy_of_free_electrons_eV": 2.97, "least_unscreened_plasma_energy_over_polarisations_eV": 2.5, "polarisation_of_plasmon_and_onset": "in the direction in which the crystal conducts best", "lowest_plasmon_eV": null, "interband_onset_eV": null, "reflectance_percent": {"450 nm": 48, "550 nm": 53, "633 nm": 56, "650 nm": 56}, "permittivity_at_633_nm": {"ε1": -1.8, "ε2": 20}, "interband_ε2": {"0.5 eV": 61, "0.75 eV": 42, "1 eV": 33, "1.25 eV": 28, "1.5 eV": 25, "2 eV": 19, "3 eV": 12, "5 eV": 6.8}, "plasmonic_quality_−ε1/ε2_at_633_nm": 0.09, "colour_CIELAB": {"L*": 78, "a*": 0, "b*": 6, "C*": 6}, "sunlight_absorbed_by_an_opaque_piece_percent": 44, "daylight_through_a_10_nm_film_percent": 26, "width_of_hyperbolic_range_eV": 0.0, "absorption_of_a_small_sphere_in_water_um2_per_um3": {"400 to 700 nm": 17, "700 to 1350 nm": 5.4}, "mean_interband_ε2_from_800_to_2500_nm": 36}, "structure": {"cell": {"a": 11.394, "b": 4.541, "c": 4.996, "beta": 105.88}, "sites": [["Ni", "8f", 0.0951, 0.0922, 0.9407], ["Ni", "8f", 0.1956, 0.4208, 0.6532], ["Zn", "4e", 0, 0.3906, 0.25], ["N", "4c", 0.25, 0.25, 0]], "relaxed_in": "r²SCAN", "starting_structure": "a calculated one from the Alexandria database"}, "ground_state": {"method": "r²SCAN", "program": "dft", "energy_above_hull_meV_per_atom": 60, "magnetic_order": "none"}, "notes_on_the_results": {"notes": ["The free electrons' plasma energy is 2.97 eV (3.5 along b, 2.8 at 45° from c and 2.5 at 29° from a). The plasmon is given for light polarised in the direction in which the crystal conducts best. That polarisation's ε₁ first rises through zero at 1.32 eV, but with an ε₂ of 22 that is too damped to count as a plasmon. That polarisation has no plasmon up to 24 eV.", "For light polarised in the direction in which the crystal conducts best, the ε₂ of the transitions between bands is already over 1 at 0.3 eV, the lowest energy that is looked at, so no onset is given.", "At 633 nm, by axis, ε is −5.7 + 20i at 27° from a, −0.48 + 21i at 11° from c and 0.71 + 19i along b. Depending on the polarisation, the reflectance runs from 52 to 60%, a contrast of 8 points.", "The absorption of a small sphere of it in water has no strong, clear peak between 0.5 and 5 eV, but rises to 76 μm² per μm³ by 5 eV. The sphere's plasmon needs ε₁ near −3.5 and a small ε₂.", "From 0.50 eV to 2.25 eV, ε₁ is negative for one polarisation and positive for another, and that is the widest of several such stretches. But to count as hyperbolic it has to be larger in size than ε₂ in both, and no such range is 0.05 eV wide. Within that stretch it comes nearest at 1.75 eV, where ε is −5.6 + 26i nearly perpendicular to the bc plane and 5.2 + 24i at 8° from c."]}, "run_times": {"this_property": ["r²SCAN single point with independent-particle optics (12 atoms, 512 k-points, 172 bands, k·p interpolation between the k-points): 77 s on 16 vCPUs (AMD EPYC)."]}}